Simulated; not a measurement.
{"formula": "C4H13N3NiO6V2", "space_group": "P-1", "property": "magnetic ordering temperature, exchange couplings and magnons", "method": {"name": "r²SCAN+rVV10 fit to collinear orders' energies, with a classical Monte Carlo", "program": "The DFT code and UppASD 6.0.2", "known_error": "On insulators in our tests, it came within a quarter of the measured ordering temperature for 8 of 17, and was mostly too high."}, "notes": ["These values belong to the calculated collinear order, which may well not be the real one, and another order would have others.", "The couplings are from the energies of collinear orders, with the relaxed crystal held. 11 runs were made, in cells of up to 116 atoms. The k-meshes have 8 to 24 points.", "The model leaves out anisotropy, which can hold a collinear order against a small gain.", "The Curie–Weiss temperature is much rougher than an ordering temperature, and can have the wrong sign where couplings compete.", "A coupling's neighbours are the number of such pairs that an atom of its first site has, on average.", "With the same couplings, quantum spins S would have mean-field and Curie–Weiss temperatures (S + 1)/S times as large as these classical ones.", "For Cr, Mn, Fe and Ni, r²SCAN's couplings are about 1.2 to 2.2 times too strong (judging by Alaei et al., arXiv:2504.15764). Classical spins order too low, which partly hides that in the temperature.", "The remaining notes are on the crystal's structure and ground state.", "Without a U, the gap in r²SCAN+rVV10 of a compound with moments on an open d shell can be several times too narrow.", "r²SCAN+rVV10 can choose the wrong magnetic order, or give one to a crystal that really has none."], "caution": "Some of these results are doubtful; see the notes after them.", "structure": {"cell": {"a": 7.232, "b": 7.983, "c": 10.089, "alpha": 102.55, "beta": 102.94, "gamma": 98.07}, "sites": [["N", "2i", 0.1031, 0.1475, 0.3536], ["N", "2i", 0.195, 0.4054, 0.2188], ["N", "2i", 0.332, 0.0484, 0.1804], ["H", "2i", -0.0154, 0.0634, 0.3561], ["H", "2i", 0.0501, 0.6545, 0.6088], ["H", "2i", 0.097, 0.4687, 0.1716], ["H", "2i", 0.1455, 0.3557, 0.5377], ["H", "2i", 0.2138, 0.8407, 0.2495], ["H", "2i", 0.2132, 0.5894, 0.4134], ["H", "2i", 0.2579, 0.0212, 0.4945], ["H", "2i", 0.3225, 0.4401, 0.1955], ["H", "2i", 0.3423, 0.9656, 0.0913], ["H", "2i", 0.3821, 0.4507, 0.4167], ["H", "2i", 0.3982, 0.1958, 0.4585], ["H", "2i", 0.4641, 0.919, 0.3301], ["H", "2i", 0.4489, 0.1493, 0.2131], ["Ni", "2i", 0.0779, 0.1382, 0.1443], ["V", "2i", 0.223, 0.2433, 0.8743], ["V", "2i", 0.3216, 0.6511, 0.8912], ["C", "2i", 0.0996, 0.3291, 0.4228], ["C", "2i", 0.2311, 0.4552, 0.3738], ["C", "2i", 0.2783, 0.0832, 0.411], ["C", "2i", 0.3271, 0.9588, 0.2927], ["O", "2i", 0.0709, 0.1196, 0.9367], ["O", "2i", 0.1884, 0.8024, 0.8815], ["O", "2i", 0.1744, 0.4607, 0.9093], ["O", "2i", 0.1841, 0.1617, 0.7069], ["O", "2i", 0.3937, 0.6015, 0.748], ["O", "2i", 0.4724, 0.2613, 0.9593]], "relaxed_in": "r²SCAN+rVV10", "starting_structure": "a measured one from the Crystallography Open Database"}, "values": {"curie_temperature_K": null, "mean_field_temperature_K": null, "curie_weiss_temperature_K": 6.7, "model_keeps_the_order": false, "magnon_bandwidth_meV": null, "mean_spins_with_what_they_induce_μB": {"Ni": 2.0}, "chief_couplings": [{"pair": "Ni–Ni", "distance_Å": 3.11, "neighbours": 1, "J_meV": 1.78}, {"pair": "Ni–Ni", "distance_Å": 7.13, "neighbours": 1, "J_meV": 0.06}, {"pair": "Ni–Ni", "distance_Å": 7.23, "neighbours": 2, "J_meV": -0.05}]}, "ground_state": {"method": "r²SCAN+rVV10", "program": "dft", "energy_above_hull_meV_per_atom": 78, "magnetic_order": "ferromagnetic", "kind_of_order_is_decided_in_this_method": false}, "notes_on_the_results": {"notes": ["They are fitted to E = −Σ J e·e over pairs of unit vectors, so a positive J favours parallel spins. There are 4 couplings, out to 8.2 Å, which take in those of longer bonds. Of the couplings, 1 is too small to tell from none, and taken as none. The fit misses the energies by 0.02 meV per spin, where those energies span 1.9 meV per spin. So large a misfit could hide weak couplings that matter, so the results are rough.", "All of one atom's couplings add up to: Ni +1.74 meV.", "Cooled in UppASD, the model ends in a spiral or canted state, 0.10 meV per spin below this order. That gain is 9.9% of the cooled state's energy. In that state the Ni–Ni pairs at 7.23 Å that are parallel in this order have a mean cosine of −1.00.", "In a classical Monte Carlo (UppASD) the cooled state orders at 0.48 K, against 7.5 K in mean field. Since that state isn't the collinear order that was calculated, neither of its temperatures is given as a value. In one direction its order has next to no stiffness, since its layers or chains are hardly coupled or since couplings cancel, and a lone layer or chain of such spins never quite orders. So the Monte Carlo's figure is only an estimate: the temperature at which the order spreads across the finite sample that was simulated, or across one of its layers. Whether and where the real crystal orders would depend on its anisotropy and on quantum fluctuations, which are left out.", "The remaining notes are on the crystal's structure and ground state.", "The magnetic order is undecided, since the lowest states are too close to rank with confidence."]}, "run_times": {"this_property": ["r²SCAN+rVV10 single point, 11 runs (spin-polarised): from 20 s (58 atoms, 24 k-points) to 41 s (116 atoms, 8 k-points) on 16 vCPUs (AMD EPYC), summing to 5.8 min.", "UppASD, classical Heisenberg Monte Carlo temperature scan with the model's ground state (2 spins and 4 couplings per cell, supercells of some thousands of spins): 64 s on 16 vCPUs (AMD EPYC).", "Together these used 1.8 vCPU-hours."]}}